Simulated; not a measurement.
{"formula": "PrCu2Sn2", "space_group": "P4/nmm", "property": "optical response and colour of a metal", "method": {"name": "r²SCAN", "program": "our DFT code", "known_error": "In our tests on 21 metals, its reflectance near 633 nm missed the measured one by 4 percentage points in the median, but by 19 to 28 in copper, TiN and AuAl₂, and in an earlier test by 38 in VN."}, "notes": ["The spectrum is that of independent particles, without local fields or spin–orbit coupling. The free electrons' damping isn't calculated, but taken as 0.1 eV. The transitions between bands are smeared by 0.1 eV, and their lifetimes, which would smooth peaks and dips, are left out.", "A reflectance is a flat surface's at normal incidence, and the colour is that of its mirror reflection in daylight. They and ε are means over polarisations. The film is free-standing and has that mean ε, and the sunlight is AM1.5G. The sphere is far smaller than the wavelength, and a value for a range is a mean over photon energy. The dip is the lowest clear local minimum from 390 to 750 nm, and its place is only rough.", "r²SCAN puts the filled d bands of Cu too high, so any transitions from them begin too low, in a true metal by some tenths of an eV. The 4f electrons of Pr are held in the core, so every transition from or to them is missing.", "The lowest plasmon is taken as the first energy at which ε₁ rises through zero with an ε₂ under 2, or under 5 if that zero is sharp. The strongest peak of energy loss can lie far higher. Over 8 eV ε₁ often grazes zero, so the plasmon can be many eV wide, and another zero could have counted. Its energy hasn't been tested against measurement.", "The remaining notes are on the crystal's structure and ground state.", "Pr is calculated as trivalent, with its 4f electrons held in the core, so their moment and levels are left out. Its PAW file is pslibrary's, regenerated with an added f projector that was set by agreement with VASP.", "The ground state's values with spin–orbit coupling are our DFT code's without it, plus the changes that VASP finds in r²SCAN, since our DFT code can't add it with our PAW files that hold 4f electrons in the core."], "caution": "The crystal's structure or ground state is in some doubt; see the notes after the results.", "values": {"unscreened_plasma_energy_of_free_electrons_eV": 4.6, "least_unscreened_plasma_energy_over_polarisations_eV": 3.74, "polarisation_of_plasmon_and_onset": "across c", "lowest_plasmon_eV": 13.29, "interband_onset_eV": null, "reflectance_percent": {"450 nm": 54, "550 nm": 55, "633 nm": 54, "650 nm": 53}, "permittivity_at_633_nm": {"ε1": 1.6, "ε2": 22}, "dip_in_reflectance": {"wavelength_nm": 720, "reflectance_percent": 51}, "interband_ε2": {"0.5 eV": 57, "0.75 eV": 32, "1 eV": 20, "1.25 eV": 19, "1.5 eV": 18, "2 eV": 21, "3 eV": 14, "5 eV": 8.0}, "colour_CIELAB": {"L*": 79, "a*": -1, "b*": 1, "C*": 1}, "sunlight_absorbed_by_an_opaque_piece_percent": 41, "daylight_through_a_10_nm_film_percent": 21, "width_of_hyperbolic_range_eV": 0.0, "absorption_of_a_small_sphere_in_water_um2_per_um3": {"400 to 700 nm": 15, "700 to 1350 nm": 6.7}, "mean_interband_ε2_from_800_to_2500_nm": 26}, "structure": {"origin_choice": 2, "cell": {"a": 4.466, "c": 10.568}, "sites": [["Pr", "2c", 0.25, 0.25, 0.2384], ["Cu", "2a", 0.75, 0.25, 0], ["Cu", "2c", 0.25, 0.25, 0.6348], ["Sn", "2b", 0.75, 0.25, 0.5], ["Sn", "2c", 0.25, 0.25, 0.8744]], "relaxed_in": "r²SCAN", "starting_structure": "a calculated one from the Materials Project"}, "ground_state": {"method": "r²SCAN", "program": "our DFT code", "energy_above_hull_meV_per_atom": 0, "magnetic_order_without_4f_moments": "none"}, "notes_on_the_results": {"notes": ["The free electrons' plasma energy is 4.60 eV (5.0 across c and 3.7 along c). The plasmon is given for light polarised across c, where the crystal conducts best. That polarisation's ε₁ first rises through zero at 1.56 eV, but with an ε₂ of 18 that is too damped to count as a plasmon. The lowest zero that is sharp, or has little loss, is the plasmon at 13.29 eV.", "For light polarised across c, the ε₂ of the transitions between bands is already over 1 at 0.3 eV, the lowest energy that is looked at, so no onset is given. A clear window, in which it stays under 1 just above the plasmon, is looked for only where the plasmon lies under 5 eV.", "At 633 nm, depending on the polarisation, it reflects 55% across c and 52% along c, a contrast of 3 points.", "The absorption of a small sphere of it in water has no strong, clear peak between 0.5 and 5 eV, but rises to 68 μm² per μm³ by 5 eV. The sphere's plasmon needs ε₁ near −3.5 and a small ε₂.", "From 2.96 eV to 3.59 eV, ε₁ is negative for one polarisation and positive for another, and that is the widest of several such stretches. But to count as hyperbolic it has to be larger in size than ε₂ in both, and no such range is 0.05 eV wide. Within that stretch it comes nearest at 3.16 eV, where ε is −4.2 + 13i across c and 0.52 + 13i along c.", "The remaining notes are on the crystal's structure and ground state.", "Learned potentials relaxed some other structures of this formula and put them higher, and DFT didn't calculate them, so one may still be lower."]}, "run_times": {"this_property": ["Our DFT code, r²SCAN single point with independent-particle optics (10 atoms, 294 k-points, 71 empty bands): 27 min on 4 vCPUs (AMD EPYC)."]}}